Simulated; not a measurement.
{"formula": "Ni3Pt", "space_group": "Pm-3m", "property": "dilute substitutional solute", "of": {"solute": "Pd"}, "method": {"name": "r²SCAN supercell, relaxed in a fixed cell and corrected for its strain", "program": "dft", "known_error": "In pure non-magnetic metals, plain r²SCAN missed 22 measured heats of solution by 0.13 eV on average and up to 0.5, 32 changes of volume by 0.6 Å³ and up to 3.8, with transition metals' the worst, and 18 bindings with a vacancy by 0.07 eV and up to 0.2, and all three heats at saturation were 0.3 to 0.7 eV too high; no compound was checked; no magnet was checked in this functional."}, "notes": ["One atom of Pd took the place of one of Pt or Ni in a ferromagnetic supercell of 64 atoms that repeats every 10.2 Å, and the atoms were relaxed in the fixed cell. Each of two unlike sites was calculated.", "No site between the atoms was calculated. Each relaxation kept its starting symmetry, so a lower form with less would have been missed. Zero-point motion and the entropy of vibrations are left out.", "The values leave out spin–orbit coupling.", "The remaining notes are on the crystal's structure and ground state.", "r²SCAN can give a metal moments that are too large, or that the real one lacks, and can choose the wrong order."], "structure": {"cell": {"a": 3.623}, "sites": [["Ni", "3c", 0, 0.5, 0.5], ["Pt", "1a", 0, 0, 0]], "relaxed_in": "r²SCAN", "starting_structure": "a calculated one from the Materials Project"}, "values": {"replaces": "Pt", "heat_of_solution_from_its_element_eV": 0.03, "chemical_potential_of_the_replaced_atom_for_that_heat_from_its_element_eV": -0.36, "heat_of_solution_at_saturation_eV": 0.06, "change_of_volume_Å3_per_solute_atom": 0.1, "solute_moment_μB": 0.3}, "ground_state": {"method": "r²SCAN", "program": "dft", "energy_above_hull_meV_per_atom": 0, "magnetic_order": "ferromagnetic"}, "notes_on_the_results": {"notes": ["Its heat of solution on Pt is 0.03 eV, counted from fcc Pd (space group Fm-3m, ferromagnetic in r²SCAN, unlike the real metal; the moments lower it by about 10 meV per atom). That is for the growth of the host that favours the solute most, with a chemical potential, counted from the element at 0 K, of −0.36 eV for Pt, in equilibrium with elemental Ni. It would be 0.21 eV on Ni, in the growth that favours each. So those differences aren't site preferences. In a growth in which the host is poorest in Pt, the Pd prefers the site of Pt to that of Ni by 0.23 eV. In a growth in which the host is poorest in Ni, the Pd prefers the site of Pt to that of Ni by 0.04 eV. At saturation the heat on Pt is 0.06 eV, with chemical potentials, counted from the elements at 0 K, of −0.03 eV for Pd and −0.36 eV for Pt, in equilibrium with elemental Ni and solid NiPd₃ (structure by analogy). That heat depends on how stable solid NiPd₃ really is, for which only a predicted structure was used. The higher that is, the less dissolves.", "Relaxing moves the nearest atoms: 12 Ni by under 0.01 Å on average. By the cell's stress and the host's bulk modulus, each atom of Pd would hardly change the crystal's volume, by 0.1 Å³. The Pd has a moment of 0.27 μB, along the host's. It changes the crystal's net moment by −0.48 μB."]}, "run_times": {"this_property": ["Choice of a supercell: 4 s on 16 vCPUs (AMD EPYC).", "r²SCAN single point, 3 runs (4 atoms, 3,456 k-points, spin-polarised): 12 to 16 s each on 4 vCPUs (AMD EPYC), summing to 44 s.", "r²SCAN single point, 6 runs (64 atoms, spin-polarised): from 46 s (3×3×3 k-mesh) to 4.7 min (6×6×6 k-mesh) on 16 vCPUs (AMD EPYC), summing to 13 min.", "r²SCAN relaxation in a fixed cell, 4 runs (64 atoms, 3×3×3 k-mesh, spin-polarised): from 65 s (4 steps) to 1.8 min (6 steps) on 16 vCPUs (AMD EPYC), summing to 5.4 min.", "Together these used 5.0 vCPU-hours.", "Its runs, timed or not, include those on the perfect crystal, but not any shared ones behind its elements' energies and its competing phases."]}}